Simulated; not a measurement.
{"formula": "(NH4)3(HSO4)(SO4)", "space_group": "C2", "property": "orbital make-up of the electronic states", "method": {"name": "r²SCAN+rVV10, with Löwdin's projections of the states", "program": "our DFT code", "known_error": "In our tests on 61 crystals, our DFT code and VASP agreed within 0.05 eV on a centre and 1 point on a share nine times in ten, but another choice of orbitals often changes a share by 10 to 60% of itself, and typically moves a centre by 0.1 eV, or by 0.3 for an early metal's d and 0.7 for a metal's p."}, "notes": ["Our DFT code projects the states on free atoms' orbitals, made orthogonal by Löwdin's method, and our own script averages over energy, so counts and shares are approximate.", "A shell's centre is the mean energy of the middle 80% of its filled states, over all its element's atoms, and its marks are the means around their 10% and 90% points. Its count includes its share of the bonds, so a formally empty shell has one too.", "What a shell has below the lowest energy that is counted, as in the 2s bands of N, O and F, is left out, so its count can be short.", "Energies are from the valence-band top, and states are counted down to −12 eV. A shell may have gaps between its marks, so its centre is a mean and needn't be a level. Weight in a distant band can pull a mark far out, and the centre too.", "The shares of the highest filled and the lowest empty state are means over any states that are degenerate with them. Those within 0.3 eV can differ, since a flatter band nearby can outweigh that state.", "The remaining notes are on the crystal's structure and ground state.", "In a crystal of molecules, the gap in r²SCAN+rVV10 was typically 35 to 45% narrower than by G₀W₀ in our tests."], "caution": "Some of these results are doubtful; see the notes after them.", "values": {"filled_shells": {"N 2p": {"electrons_per_atom": 4.2, "centre_eV": -6.99, "lower_mark_eV": -7.7, "upper_mark_eV": -4.8}, "H 1s": {"electrons_per_atom": 0.4, "centre_eV": -7.22, "lower_mark_eV": -8.4, "upper_mark_eV": -6.1}, "S 3p": {"electrons_per_atom": 1.3, "centre_eV": -5.93, "lower_mark_eV": -8.2, "upper_mark_eV": -3.9}, "O 2p": {"electrons_per_atom": 4.9, "centre_eV": -2.78, "lower_mark_eV": -6.9, "upper_mark_eV": -0.3}}, "shares_within_0.3_eV_of_the_valence_band_top_percent": {"O 2p": 98, "N 2p": 1, "the rest": 1}, "shares_within_0.3_eV_of_the_conduction_band_bottom_percent": {"H 1s": 48, "O 2p": 4, "the rest": 48}, "shares_of_the_highest_filled_state_percent": {"O 2p": 98, "N 2p": 1, "the rest": 1}, "shares_of_the_lowest_empty_state_percent": {"H 1s": 48, "O 2p": 3, "the rest": 48}}, "structure": {"cell": {"a": 15.013, "b": 5.769, "c": 10.251, "beta": 96.96}, "sites": [["N", "2a", 0, 0, 0], ["N", "2b", 0, 0.4684, 0.5], ["N", "4c", 0.1313, 0.9989, 0.3592], ["N", "4c", 0.1996, 0.5139, 0.8907], ["H", "4c", 0.0256, 0.8957, 0.9333], ["H", "4c", 0.0494, 0.37, 0.5523], ["H", "4c", 0.0296, 0.5672, 0.4348], ["H", "4c", 0.0503, 0.1049, 0.0452], ["H", "4c", 0.0655, 0.966, 0.373], ["H", "4c", 0.1435, 0.916, 0.2734], ["H", "4c", 0.138, 0.1758, 0.3507], ["H", "4c", 0.1795, 0.6841, 0.8825], ["H", "4c", 0.1703, 0.4343, 0.9652], ["H", "4c", 0.1802, 0.4293, 0.8034], ["H", "4c", 0.173, 0.9361, 0.4376], ["H", "4c", 0.2271, 0.4341, 0.3465], ["H", "4c", 0.2324, 0.0056, 0.0888], ["S", "4c", 0.0976, 0.5184, 0.1785], ["S", "4c", 0.1369, 1.0198, 0.6911], ["O", "4c", -0.0001, 0.5309, 0.8357], ["O", "4c", 0.0521, 0.9293, 0.6276], ["O", "4c", 0.139, 0.7319, 0.1333], ["O", "4c", 0.1314, 0.4901, 0.3242], ["O", "4c", 0.1507, 0.9903, 0.8332], ["O", "4c", 0.1308, 0.314, 0.1101], ["O", "4c", 0.153, 0.2598, 0.6513], ["O", "4c", 0.2084, 0.8667, 0.63]], "relaxed_in": "r²SCAN+rVV10", "starting_structure": "a calculated one from the Materials Cloud three-dimensional crystals database, as copied in the data set Massive Atomic Diversity"}, "ground_state": {"method": "r²SCAN+rVV10", "program": "our DFT code", "energy_above_hull_meV_per_atom": 13, "magnetic_order": "none"}, "notes_on_the_results": {"notes": ["The rest of the states lies in shells that aren't named, such as most elements' outer s, or in no orbital, as between the atoms. At the conduction-band bottom it is so large that the named shells are a poor description.", "The remaining notes are on the crystal's structure and ground state.", "The crystal's relaxation moved far from the starting structure.", "The crystal lies 13 meV per atom above another structure of this formula, in space group P-1."]}, "run_times": {"this_property": ["Our DFT code, r²SCAN+rVV10 single point with density of states (52 atoms, 75 k-points, 726-point k-mesh for the density of states): 2.4 min on 16 vCPUs (AMD EPYC)."]}}